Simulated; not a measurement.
{"material": "amorphous SiO₂/largely crystalline HfO₂ with an oxide layer of 75% Sr and 25% Ti", "family": "dipole layers between amorphous silica and largely crystalline hafnia", "design": {"dopant": "Ti", "codopant": "Sr", "share": 75}, "added_cations_1e14_per_cm2": {"Sr": 5.44, "Ti": 1.81}, "method": "Learned potentials made this structure. NEP89 quenched the two films, and PET-MAD relaxed them, and then, with every mass set to 25 u, melted the middle of the stack at 5000 K, held it at 3200 K for 4.5 ps, cooled it to 1400 K in 9 ps and then to 100 K, and relaxed it. r²SCAN at 500 eV (PAW, Γ point, dipole correction) then relaxed it for up to 12 steps, towards 0.12 eV/Å. Atoms tagged 0 stayed where the potentials put them, and those tagged 2 moved as one body. The undoped stacks' and crystalline oxides' values were calculated beforehand in the DFT code, with the same PAW files. A threshold shift is the vacuum step of a blank, which is the same stack with a layer of HfO₂, less this stack's.", "check_against_measurements": "This method missed its check: for six elements, differences between mean shifts were 0.32 V off, where 0.25 was allowed and predicting no change gives 0.44. That supports a large change's direction, and not its size. The other quantities are unchecked. Measured with Sr alone, in other stacks: the most negative of five caps of unknown dose (Kirsch et al., Applied Physics Letters, 2008), whose shifts were 0.25 to 0.6 V in size (Sivasubramani et al., VLSI Symposium 2007). Measured with Ti alone, in other stacks: about +0.25 V for 1 nm of its oxide (Maeng et al., Applied Physics Letters 96, 082905, 2010).", "limits": "There is no silicon channel, gate metal or fixed charge, and the layer was put at the interface by hand. The potentials have no explicit long-range electrostatics. PET-MAD's energies favour large dipoles more than r²SCAN's do, so it probably exaggerates differences between layers. The slab's free faces can set its gap. The melt's height is fixed by an assumed volume for each oxide, which the added thickness mostly repeats.", "note": "This is one small glass. Its step scatters from glass to glass by 0.6 to 1.2 V, depending on the layer, so only the mean of many is a prediction. A state's shares are as the DFT code divides it among the atoms, and another division would give other shares.", "zero_of_the_shifts": "The blank only adds HfO₂ to HfO₂, which should shift nothing, yet its vacuum step lies 0.26 ± 0.05 V from that of the stack with no layer, for an unknown cause. So the zero of these shifts is unsure by about that much, and those from the blank were mostly more negative than the measured ones.", "threshold_shift_of_all_cells_V": {"mean": -0.927, "standard_error": 0.08, "cells": 128, "mean_from_the_stack_with_no_layer": -0.662}, "r2SCAN": {"vacuum_step_hafnia_less_silica_eV": -2.063, "slab_gap_eV": 3.307, "highest_filled_state_shares": {"O": 0.95, "Si": 0.03, "Hf": 0.01, "Sr": 0.02, "Ti": 0.0}, "lowest_empty_state_shares": {"O": 0.41, "Si": 0.0, "Hf": 0.59, "Sr": 0.0, "Ti": 0.0}, "threshold_shift_V": 0.973, "largest_force_left_eV_per_angstrom": 0.112, "dopants": {"Sr": {"effective_coordination_number": 5.2, "oxygen_bond_angstrom": 2.506, "share_of_its_oxygens_on_Si": 0.39, "share_of_its_oxygens_on_Hf": 0.57}, "Ti": {"effective_coordination_number": 4.13, "oxygen_bond_angstrom": 1.867, "share_of_its_oxygens_on_Si": 0.44, "share_of_its_oxygens_on_Hf": 0.22}}, "Si_O_Si_bridges": 43, "oxygens_on_one_Si": 10, "O_O_bonds": 0}, "structure_from_the_learned_potentials": {"cell_angstrom": [10.5, 10.5, 29.0], "elements": "O O O Si O O Si Si O O O O O O Si O O Si Si O O O Si O O Si Si Si Si O O O Si Si O O O O O O O O O Si O Si O O O O O O Si Si Si O Si O Si O Si O O Si O Si Si O O O O O O O Hf Hf O O O Hf O O O Hf O Hf Hf O O O O Hf O Hf O O Hf O Hf O Hf O O Hf O Hf O O O O O O Hf O O O O Hf Hf Hf O O O O O Hf O Hf O O O Hf Hf Hf O O Hf O Hf O O O O O Sr O O Ti O Sr O O Sr O O Sr O O Sr Ti O Sr", "tags": "010101000100110001111001111100000010100001110011001100111000000011110011212111122111122221111111211112222122122221112211222111121211211221221121111111111111111111", "positions_angstrom": [[1.491, 1.993, 8.712], [1.962, 4.106, 10.09], [9.067, 2.102, 5.206], [6.723, 9.126, 10.606], [9.126, 8.83, 7.364], [2.645, 3.344, 12.563], [10.117, 4.784, 8.088], [3.852, 3.66, 6.375], [1.049, 8.034, 7.431], [5.481, 8.769, 9.612], [8.272, 7.332, 5.364], [5.706, 0.946, 7.933], [7.235, 2.164, 9.638], [0.208, 10.206, 8.756], [5.2, 6.271, 6.99], [8.322, 10.027, 5.169], [3.523, 3.583, 7.935], [0.514, 1.029, 9.619], [1.795, 4.396, 11.668], [0.239, 4.185, 12.1], [7.774, 7.956, 10.915], [2.605, 4.09, 5.463], [10.39, 8.672, 8.366], [1.273, 0.383, 10.929], [9.401, 6.29, 11.793], [8.276, 2.21, 10.901], [9.586, 1.216, 14.271], [9.552, 4.787, 11.174], [1.323, 4.971, 5.838], [8.034, 4.657, 5.56], [4.728, 7.453, 5.984], [4.507, 6.543, 8.437], [7.152, 0.854, 8.684], [3.943, 8.838, 6.28], [3.434, 7.622, 10.499], [4.949, 4.838, 6.285], [9.972, 4.868, 9.648], [9.481, 3.463, 7.384], [6.614, 1.457, 5.487], [8.233, 0.871, 7.465], [0.058, 4.29, 5.098], [7.542, 10.131, 9.637], [10.076, 1.048, 15.855], [4.187, 7.955, 9.095], [1.112, 4.947, 7.466], [1.286, 8.006, 5.818], [9.734, 1.821, 10.22], [3.787, 2.249, 10.243], [4.82, 10.1, 5.853], [6.773, 6.34, 7.251], [8.297, 3.809, 11.357], [10.121, 7.76, 9.662], [9.26, 3.594, 5.767], [5.319, 1.043, 6.343], [2.758, 2.967, 9.23], [2.134, 9.37, 12.775], [0.786, 10.017, 12.274], [9.29, 6.03, 7.448], [9.034, 8.709, 5.739], [0.013, 8.662, 5.09], [8.076, 6.075, 6.367], [2.578, 8.879, 5.43], [1.52, 6.485, 5.341], [8.101, 0.973, 5.842], [6.078, 9.695, 11.948], [3.713, 6.382, 11.641], [9.366, 7.779, 11.098], [10.079, 8.934, 11.968], [3.565, 8.89, 7.859], [4.25, 2.17, 5.947], [7.816, 1.298, 12.104], [0.203, 0.64, 13.274], [6.89, 5.399, 23.204], [6.396, 1.478, 15.618], [4.178, 5.636, 23.304], [8.516, 9.339, 19.239], [2.439, 4.025, 20.066], [7.662, 9.568, 17.305], [4.833, 1.838, 17.87], [4.295, 1.734, 23.343], [8.202, 0.285, 23.346], [7.044, 6.057, 14.797], [7.519, 3.89, 20.141], [8.544, 5.628, 19.258], [0.721, 4.506, 15.722], [6.96, 7.327, 22.517], [1.396, 3.592, 21.734], [5.257, 7.349, 23.736], [10.476, 3.517, 23.323], [9.928, 3.844, 18.869], [7.91, 7.491, 19.008], [3.303, 2.446, 19.017], [4.995, 1.641, 12.676], [4.81, 9.176, 19.633], [8.251, 1.364, 21.017], [4.932, 7.254, 19.246], [9.553, 9.107, 23.139], [3.406, 9.478, 21.146], [5.993, 3.595, 17.424], [10.209, 6.192, 18.081], [1.156, 7.531, 18.376], [8.019, 8.085, 23.91], [8.305, 6.209, 21.372], [9.168, 5.136, 22.897], [5.685, 1.983, 21.91], [4.786, 0.371, 16.326], [2.709, 2.143, 22.261], [4.888, 5.423, 21.489], [1.654, 8.496, 16.83], [2.324, 5.049, 22.74], [2.973, 0.026, 23.503], [8.477, 9.04, 21.428], [6.38, 3.905, 21.755], [2.417, 0.885, 19.804], [4.482, 9.488, 17.735], [7.666, 2.405, 17.705], [10.252, 6.796, 23.383], [4.168, 8.963, 22.973], [0.923, 4.478, 17.588], [8.154, 0.778, 16.523], [4.626, 3.684, 23.818], [5.486, 0.044, 23.463], [8.013, 3.323, 22.802], [5.296, 9.8, 14.681], [10.479, 8.882, 19.208], [8.797, 2.327, 19.34], [4.79, 4.084, 19.019], [9.38, 1.828, 22.68], [9.36, 0.654, 18.448], [0.2, 0.379, 23.29], [7.257, 5.168, 17.818], [6.458, 0.523, 13.507], [6.822, 0.143, 21.837], [3.711, 5.724, 19.52], [4.441, 6.871, 12.987], [2.871, 7.377, 23.199], [1.682, 0.247, 21.77], [4.388, 5.03, 11.028], [1.288, 6.854, 21.992], [5.793, 8.798, 21.57], [0.275, 1.888, 21.145], [0.089, 5.193, 21.322], [0.83, 8.823, 22.106], [6.546, 10.248, 19.773], [3.105, 8.392, 14.741], [4.538, 6.785, 15.685], [5.033, 4.158, 13.411], [5.334, 5.737, 14.509], [2.439, 5.784, 17.938], [9.205, 4.923, 14.39], [2.156, 5.939, 12.017], [3.036, 0.811, 15.738], [2.872, 3.151, 15.041], [2.046, 2.776, 17.578], [9.088, 2.699, 14.139], [6.489, 7.433, 16.89], [2.19, 7.022, 20.185], [4.998, 4.225, 15.935], [3.77, 10.496, 11.288], [4.464, 3.334, 11.98], [8.302, 0.152, 14.455], [1.206, 0.286, 17.412]]}, "structure_after_r2SCAN": {"cell_angstrom": [10.5, 10.5, 29.0], "elements": "O O O Si O O Si Si O O O O O O Si O O Si Si O O O Si O O Si Si Si Si O O O Si Si O O O O O O O O O Si O Si O O O O O O Si Si Si O Si O Si O Si O O Si O Si Si O O O O O O O Hf Hf O O O Hf O O O Hf O Hf Hf O O O O Hf O Hf O O Hf O Hf O Hf O O Hf O Hf O O O O O O Hf O O O O Hf Hf Hf O O O O O Hf O Hf O O O Hf Hf Hf O O Hf O Hf O O O O O Sr O O Ti O Sr O O Sr O O Sr O O Sr Ti O Sr", "tags": "010101000100110001111001111100000010100001110011001100111000000011110011212111122111122221111111211112222122122221112211222111121211211221221121111111111111111111", "positions_angstrom": [[1.491, 1.993, 8.712], [1.966, 4.14, 10.078], [9.067, 2.102, 5.206], [6.712, 9.156, 10.651], [9.126, 8.83, 7.364], [2.673, 3.382, 12.54], [10.117, 4.784, 8.088], [3.852, 3.66, 6.375], [1.049, 8.034, 7.431], [5.47, 8.735, 9.684], [8.272, 7.332, 5.364], [5.706, 0.946, 7.933], [7.248, 2.174, 9.622], [0.199, 10.214, 8.725], [5.2, 6.271, 6.99], [8.322, 10.027, 5.169], [3.523, 3.583, 7.935], [0.52, 1.024, 9.591], [1.803, 4.422, 11.656], [0.25, 4.213, 12.094], [7.786, 8.018, 11.009], [2.605, 4.09, 5.463], [10.39, 8.672, 8.366], [1.305, 0.365, 10.873], [9.418, 6.321, 11.796], [8.313, 2.248, 10.858], [9.678, 1.367, 14.199], [9.568, 4.818, 11.168], [1.323, 4.971, 5.838], [8.034, 4.657, 5.56], [4.728, 7.453, 5.984], [4.507, 6.543, 8.437], [7.152, 0.854, 8.684], [3.943, 8.838, 6.28], [3.363, 7.646, 10.471], [4.949, 4.838, 6.285], [9.994, 4.901, 9.647], [9.481, 3.463, 7.384], [6.614, 1.457, 5.487], [8.233, 0.871, 7.465], [0.058, 4.29, 5.098], [7.518, 10.129, 9.639], [10.24, 1.232, 15.76], [4.176, 7.957, 9.097], [1.112, 4.947, 7.466], [1.286, 8.006, 5.818], [9.76, 1.85, 10.185], [3.79, 2.316, 10.26], [4.82, 10.1, 5.853], [6.773, 6.34, 7.251], [8.305, 3.846, 11.31], [10.105, 7.793, 9.68], [9.26, 3.594, 5.767], [5.319, 1.043, 6.343], [2.75, 2.984, 9.228], [2.17, 9.497, 12.815], [0.817, 10.081, 12.254], [9.29, 6.03, 7.448], [9.034, 8.709, 5.739], [0.013, 8.662, 5.09], [8.076, 6.075, 6.367], [2.578, 8.879, 5.43], [1.52, 6.485, 5.341], [8.101, 0.973, 5.842], [6.095, 9.793, 11.979], [3.695, 6.463, 11.639], [9.381, 7.825, 11.127], [10.132, 8.956, 12.007], [3.565, 8.89, 7.859], [4.25, 2.17, 5.947], [7.91, 1.346, 12.084], [0.224, 0.786, 13.141], [7.057, 5.847, 23.165], [6.538, 1.73, 15.517], [4.345, 6.084, 23.265], [8.674, 9.748, 19.202], [2.601, 4.462, 20.025], [7.79, 9.953, 17.287], [4.995, 2.243, 17.844], [4.462, 2.181, 23.304], [8.369, 0.732, 23.307], [7.13, 6.298, 14.692], [7.662, 4.319, 20.082], [8.708, 6.054, 19.218], [0.813, 4.884, 15.692], [7.126, 7.774, 22.479], [1.563, 4.04, 21.696], [5.423, 7.797, 23.698], [10.643, 3.964, 23.284], [10.077, 4.237, 18.795], [8.073, 7.905, 18.96], [3.463, 2.878, 18.981], [5.132, 1.805, 12.648], [4.977, 9.587, 19.605], [8.41, 1.814, 20.976], [5.113, 7.67, 19.197], [9.719, 9.554, 23.1], [3.576, 9.926, 21.106], [6.155, 4.014, 17.438], [10.382, 6.613, 18.08], [1.325, 7.95, 18.365], [8.185, 8.532, 23.872], [8.472, 6.657, 21.334], [9.335, 5.584, 22.859], [5.852, 2.43, 21.872], [4.916, 0.742, 16.308], [2.876, 2.59, 22.223], [5.055, 5.871, 21.45], [1.815, 8.893, 16.816], [2.491, 5.496, 22.702], [3.14, 0.473, 23.464], [8.644, 9.488, 21.39], [6.547, 4.352, 21.717], [2.562, 1.334, 19.771], [4.537, 9.911, 17.746], [7.808, 2.799, 17.612], [10.418, 7.244, 23.345], [4.334, 9.411, 22.934], [1.076, 4.905, 17.55], [8.305, 1.131, 16.467], [4.792, 4.131, 23.779], [5.653, 0.492, 23.425], [8.18, 3.771, 22.763], [5.398, 10.0, 14.76], [10.648, 9.309, 19.185], [8.924, 2.744, 19.266], [4.958, 4.503, 19.018], [9.546, 2.276, 22.641], [9.497, 1.067, 18.391], [0.367, 0.826, 23.252], [7.442, 5.585, 17.752], [6.56, 0.663, 13.506], [6.989, 0.591, 21.799], [3.881, 6.154, 19.479], [4.436, 7.019, 12.954], [3.038, 7.824, 23.16], [1.848, 0.694, 21.731], [4.405, 5.128, 11.02], [1.455, 7.301, 21.953], [5.96, 9.245, 21.531], [0.438, 2.34, 21.113], [0.249, 5.639, 21.27], [0.997, 9.27, 22.068], [6.714, 10.676, 19.728], [3.235, 8.672, 14.775], [4.689, 7.061, 15.657], [4.934, 4.339, 13.449], [5.408, 5.967, 14.475], [2.601, 6.207, 17.905], [9.269, 5.11, 14.362], [2.164, 5.961, 12.037], [3.183, 1.191, 15.693], [2.977, 3.504, 15.011], [2.21, 3.204, 17.54], [9.134, 2.849, 14.135], [6.665, 7.814, 16.755], [2.388, 7.464, 20.163], [5.132, 4.529, 15.937], [3.814, 10.62, 11.333], [4.505, 3.461, 11.987], [8.408, 0.307, 14.451], [1.372, 0.689, 17.383]]}, "run_times": ["melt and quench of 2 cells with the learned potential PET-MAD, 64 runs (162 atoms): 2,042 to 5,028 s each on 4 vCPUs (AMD EPYC, Intel Xeon).", "r²SCAN relaxation, 128 runs (162 atoms): 118 to 1,230 s each on 16 vCPUs (AMD EPYC, Intel Xeon).", "HSE06 single point, 4 runs (162 atoms): 370 to 527 s each on 16 vCPUs (AMD EPYC)."]}